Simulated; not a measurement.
{"formula": "Ba3Pt2Ag2Zn4", "space_group": "P-3m1", "property": "relaxed structure and formation energy", "method": {"name": "r²SCAN", "program": "our DFT code", "known_error": "On alloys and other crystals with few anions or none in our tests, it missed measured formation enthalpies by 0.05 eV per atom and volumes by 1.5% on average. Its competing phases and elements may have used any of our builds. Put on one zero, their energies agreed within 0.13 meV per atom in nine of ten, but about one magnetic run in fifty ended in another state."}, "notes": ["A learned potential took the relaxation's first steps, and DFT finished it. No distortion of lower symmetry was looked for, except any that an order of spins or orbitals brings, so the crystal may be unstable against one.", "The values with spin–orbit coupling rest on a further run, with no atom moved. All the others leave it out. In our tests on six compounds, our DFT code and VASP differed by 0.01 eV per atom on average in the coupling's effect on the formation energy.", "The hull is built from a list of measured and predicted phases of these elements, in the same method. Most of those were relaxed by a learned potential and then loosely by DFT, which in a few left the potential's cell as it was.", "In our tests the cohesive energies of 22 transition metals missed by 0.4 eV per atom on average, and a compound carries its elements' errors in proportion.", "The states at the Fermi level are averaged over about 0.1 eV.", "A label such as Ba1 counts that element's sites, in the structure's order.", "The formation energy is relative to bcc Ba, fcc Pt, fcc Ag and hcp Zn.", "Our list of phases has no other structure of this formula, so none was compared."], "values": {"formation_energy_eV_per_atom": -0.409, "energy_above_hull_meV_per_atom": 107, "cohesive_energy_eV_per_atom": 3.05, "band_gap_eV": 0.0, "states_at_fermi_level_per_eV_per_atom": 0.33, "unenhanced_sommerfeld_coefficient_mJ_per_K2_per_mol_of_atoms": 0.79, "density_g_per_cm3": 7.4, "volume_Å3_per_atom": 26.12, "magnetic_order": "none", "formation_energy_with_spin_orbit_eV_per_atom": -0.39, "band_gap_with_spin_orbit_eV": 0.0, "states_at_fermi_level_with_spin_orbit_per_eV_per_atom": 0.33, "dimensions_of_bonding": 3, "is_polar": false, "nearest_neighbours_Å": {"Pt–Zn": 2.59, "Ag–Zn": 2.6, "Ba–Zn": 3.42, "Ba–Pt": 3.43}, "neighbours": {"Ba1": "6 Pt at 3.44 Å and 6 Zn at 3.44 Å", "Ba2": "6 Zn (3 at 3.42 and 3 at 3.61 Å), 3 Pt at 3.43 Å and 3 Ag at 3.49 Å", "Pt": "3 Zn at 2.59 Å and 6 Ba (3 at 3.43 and 3 at 3.44 Å)", "Ag": "4 Zn (3 at 2.60 and 1 at 2.62 Å) and 3 Ba at 3.49 Å", "Zn1": "4 Ag (3 at 2.60 and 1 at 2.62 Å), 3 Zn at 3.56 Å and 3 Ba at 3.61 Å", "Zn2": "3 Pt at 2.59 Å and 6 Ba (3 at 3.42 and 3 at 3.44 Å)"}, "shortest_distances_of_other_pairs_Å": {"Ag–Ag": 3.81}, "lowest_mixture_of_other_formulas": [{"formula": "BaPtZn2", "space_group": "Cmcm", "share_of_atoms": 0.727, "formation_energy_eV_per_atom": -0.602, "structure_is_by_analogy": true}, {"formula": "BaAg2", "space_group": "P6/mmm", "share_of_atoms": 0.273, "formation_energy_eV_per_atom": -0.291, "structure_is_from": "the Materials Project"}], "energy_above_that_mixture_meV_per_atom": 107}, "structure": {"cell": {"a": 4.487, "c": 16.477}, "sites": [["Ba", "1a", 0, 0, 0], ["Ba", "2c", 0, 0, 0.2731], ["Pt", "2d", "1/3", "2/3", 0.137], ["Ag", "2d", "1/3", "2/3", 0.5847], ["Zn", "2d", "1/3", "2/3", 0.4259], ["Zn", "2d", "1/3", "2/3", 0.8627]], "relaxed_in": "r²SCAN", "before_relaxation": {"source": "a calculated one from the Alexandria database", "space_group": "P-3m1", "cell": {"a": 4.567, "c": 16.391}, "sites": [["Ba", "1a", 0, 0, 0], ["Ba", "2c", 0, 0, 0.2716], ["Pt", "2d", "1/3", "2/3", 0.137], ["Ag", "2d", "1/3", "2/3", 0.5873], ["Zn", "2d", "1/3", "2/3", 0.4239], ["Zn", "2d", "1/3", "2/3", 0.8632]]}}, "notes_on_the_results": {"notes": ["The BaAg₂ in the mixture lies 7 meV per atom below a measured form, which is in space group Imma (COD 2009180).", "No lower state came from starting with parallel spins."]}, "run_times": {"relaxation_and_ground_state": ["The learned potential PET-MAD, first guess at the structure, which DFT may not use (11 atoms): 13 s on 4 vCPUs (AMD EPYC).", "Our DFT code, r²SCAN single point, 5 runs (11 atoms): from 13 s (144 k-points, light settings) to 45 s (144 k-points, spin-polarised, light settings) on 4 vCPUs (Intel Xeon), summing to 2.2 min.", "Our DFT code, r²SCAN relaxation (11 atoms, 225 k-points, 6 steps): 8 s on 16 vCPUs (AMD EPYC).", "Our DFT code, r²SCAN single point with band energies (11 atoms, 225 k-points, bands at 111 k-points): 23 s on 16 vCPUs (Intel Xeon).", "Our DFT code, r²SCAN single point with density of states (11 atoms, 98 k-points, 784-point k-mesh for the density of states): 12 s on 16 vCPUs (Intel Xeon).", "Our DFT code, r²SCAN+SOC single point with density of states (11 atoms, 98 k-points, 784-point k-mesh for the density of states): 42 s on 16 vCPUs (Intel Xeon).", "Together these used 32 vCPU-minutes."]}}